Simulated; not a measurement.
{"formula": "Mn2O2Se", "space_group": "I4/mmm", "property": "band gap", "method": {"name": "HSE06, without phonons or spin–orbit coupling", "program": "dft", "known_error": "In our tests HSE06 left no gap in two magnets that are measured to have one of about 1 eV or more."}, "notes": ["The calculation keeps the crystal's symmetry, so it could miss a gap that needs orbitals or charges to order, or atoms to pair.", "The remaining notes are on the crystal's structure and ground state.", "Without a U, r²SCAN can turn an insulating oxide or halide with moments into a metal.", "r²SCAN can give a metal moments that are too large, or that the real one lacks, and can choose the wrong order.", "r²SCAN's large moments on Mn made several metals' volumes over 5% too large in our tests."], "caution": "The crystal's structure or ground state is in some doubt; see the notes after the results.", "values": {"band_gap_eV": 0.0}, "structure": {"cell": {"a": 2.89, "c": 16.137}, "sites": [["Mn", "4e", 0, 0, 0.1692], ["O", "4e", 0, 0, 0.3172], ["Se", "2a", 0, 0, 0]], "relaxed_in": "r²SCAN", "starting_structure": "a calculated one from the Alexandria database"}, "ground_state": {"method": "r²SCAN", "program": "dft", "energy_above_hull_meV_per_atom": 116, "band_gap_eV": 0.0, "magnetic_order": "antiferromagnetic"}, "notes_on_the_results": {"notes": ["The remaining notes are on the crystal's structure and ground state.", "The crystal's relaxation began in space group P-3m1 with 5 atoms in the primitive cell, and didn't keep that symmetry, though it ended within 0.03 Å of some that it had lacked.", "The pattern of the opposed spins is in doubt, since the order that was lowest in rougher runs seems to lack a change of structure by which the ground state gained.", "Against the structure on which the magnetic orders were first compared, the lowest one's relaxation strains the crystal by up to 40.3% and shifts atoms by up to 0.95 Å."]}, "run_times": {"this_property": ["HSE06 single point with band energies, 2 runs (10 atoms, 100 k-points, bands at 12 k-points, spin-polarised): 28 s each on 16 vCPUs (AMD EPYC).", "PBEsol+U single point, 2 runs (10 atoms, 36 k-points, spin-polarised): 4 to 7 s each on 4 vCPUs.", "PBEsol+U search for the lowest filling of the orbitals (10 atoms, 36 k-points, spin-polarised, light settings): 7 s on 4 vCPUs (Intel Xeon).", "Together these used 16 vCPU-minutes."]}}